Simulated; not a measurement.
{"step": "SiF* → F* + Si*", "face": "TaSi₂(10-12)", "about": "Part of a network of reactions for the thermal atomic layer deposition of TaSi2 on itself. The slab was cut from the crystal at rev-vdW-DF2's lattice (a = 4.800, c = 6.586 Å), and is 7.6 Å thick, with its lowest 52% of atoms held and Si outermost. In rev-vdW-DF2 it had the lowest surface energy of 24 endings of 6 low-index faces that aren't polar, each in its smallest cell, at chemical potentials midway between those of the film's equilibria with its two neighbouring solids. In rev-vdW-DF2's tests of this slab with Cl, CO and an adatom, a finer k-mesh than the energies' moved an energy of adsorption by up to 0.009 eV (0.6%), a wider cell (where the site was the same) by 0.01 eV (0.7%), and more held layers by 0.06 eV (3.8%), where the percentages are of those energies' mean size.", "method": "Plane-wave PAW DFT in our DFT code. rev-vdW-DF2 made the structures and vibrations, from starts that learned potentials proposed, and r²SCAN+rVV10, optB88-vdW and RPBE are single points on those structures. optB88-vdW is close kin to rev-vdW-DF2, so their agreement shows little, and RPBE has no dispersion, so it binds large fragments too weakly. A star marks what is adsorbed. Each fragment is alone in its cell on a clean face, where a film that grows is crowded and rough. Energies are electronic, with no zero-point energy unless they say so. The slab is Ta27Si60, with its lowest 45 atoms held, in a cell of 1.53 nm² by 22.5 Å, with a dipole correction. Its k-mesh is 2×2 shifted for structures and 3×3 shifted for energies, which are extrapolated from a Gaussian smearing of 0.2 eV. Each energy had a search for lower electronic states. rev-vdW-DF2's also tested for a magnet, and the other methods have spin only where it found one. Wavenumbers are with the slab held still, so by the reduced mass the stretch of a bond to one of its atoms is too low, by up to about half where that atom is much the lighter. Reactants and products are each at their lowest found, and apart, from runs that aren't among those timed here. Atoms count as bonded within 1.22 times the sum of their covalent radii plus 0.1 Å, and hollows of different stacking aren't told apart.", "search": "The learned potential PET-MAD began 18 scans and 40 guesses with the bonds half made, and refined the lowest, which it also tried at 24 other places. Another learned potential climbed from 32 copies of the lowest tops. DFT tried 4 of the lowest paths, and a lower one may exist. Moves between sites and conformers are taken to be faster than the step. One calculator jumped between all these structures, which is the likely cause of any warning on its trajectory's energy.", "known_errors": ["Against 15 barriers of small molecules on Ru, Rh, Ir and NiAl, derived from measurements (three are those of functionals that match molecular beams, one of them RPBE), the mean absolute error was 0.41 eV (46% of the mean size) in rev-vdW-DF2, 0.50 (55%) in r²SCAN+rVV10, 0.35 (39%) in optB88-vdW and 0.16 (18%) in RPBE. On average rev-vdW-DF2 put the 7 from the gas 0.56 eV (77%) too low, the 5 splittings on the surface 0.29 eV (31%) too low and the 3 recombinations 0.28 eV (22%) too high. In rev-vdW-DF2, 29 differences between them of over 0.2 eV (0.87 on average) were 58% off, and 86% had the right sign. So rev-vdW-DF2 missed our pass mark (0.2 eV and 25%, with differences under 50% off and 85% right in sign). RPBE met it. Trends between faces are barely tested. No measured case had a halogen, a precursor or a large ligand, or was on Mo or a silicide.", "A random 162 steps were searched again on PET-MAD alone, about three times as hard and from another seed. In rev-vdW-DF2 its top was over 0.1 eV lower (about 14% of a typical barrier) in 24, and that much higher in 11. Only 10 of the lower ones were converged saddles that lead to the products, and those were at most 0.5 eV lower.", "As a test of the program alone, VASP made r²SCAN+rVV10 single points on the same structures for 1099 steps of smaller fragments without spin. Its barriers differed from our DFT code's by a mean 0.004 eV (0.6% of their mean size), and by at most 0.03."], "outcome": "The top is a saddle that was converged on DFT's forces, with a negative curvature along its mode. DFT relaxations from its two sides gave the structures before and after it. Those could stop at 0.05 eV/Å, so either may be a shelf and no true minimum.", "top_above_the_reactants_eV": {"rev-vdW-DF2": 1.2, "r²SCAN+rVV10": 1.46, "optB88-vdW": 1.12, "RPBE": 1.34, "range": "0.34 eV, 27% of their mean size (0.34 eV without RPBE)"}, "reaction_energy_eV": {"rev-vdW-DF2": 0.23, "r²SCAN+rVV10": 0.31, "optB88-vdW": 0.12, "RPBE": 0.13, "range": "0.19 eV, 96% of their mean size (0.19 eV without RPBE)", "signs": "agree"}, "rates": {"about": "By transition-state theory, at kT/h over the highest in free energy of the top and the two sides, with no tunnelling, diffusion or count of equivalent paths. Where two fragments meet, a constant is per site, and is to be multiplied by both coverages. The adsorbate's atoms vibrate harmonically on a rigid slab, with imaginary modes and those under 50 cm⁻¹ raised to that, which understates the entropy of what is loosely bound.", "°C": [200, 300, 400], "forward": {"rev-vdW-DF2_zero_point_change_to_the_top_eV": -0.04, "rev-vdW-DF2_prefactor_over_the_top_at_300_°C_per_s": "6.1e+12", "log10_rate_constant_per_s": {"rev-vdW-DF2": [0.4, 2.6, 4.1], "r²SCAN+rVV10": [-2.4, 0.3, 2.2], "optB88-vdW": [1.3, 3.3, 4.8], "RPBE": [-1.2, 1.3, 3.1], "range": [3.7, 3.0, 2.6], "range_without_RPBE": [3.7, 3.0, 2.6]}}, "backward": {"rev-vdW-DF2_zero_point_change_to_the_top_eV": -0.03, "rev-vdW-DF2_prefactor_over_the_top_at_300_°C_per_s": "6.5e+12", "log10_rate_constant_per_s": {"rev-vdW-DF2": [2.7, 4.5, 5.8], "r²SCAN+rVV10": [0.9, 3.0, 4.5], "optB88-vdW": [2.5, 4.3, 5.6], "RPBE": [0.2, 2.4, 4.0], "range": [2.5, 2.1, 1.8], "range_without_RPBE": [1.8, 1.5, 1.3]}}}, "in_rev-vdW-DF2": {"apart": {"SiF*": "Si to 2 Si and 2 Ta", "F*": "F to 1 Si", "Si*": "Si to 3 Si and 1 Ta"}, "along_the_path": {"before": {"eV_against_the_top_on_the_structures_mesh": -0.11, "parting_F1–Si2_Å": 1.8, "bonded": "F to 1 Ta; Si to 2 Si and 2 Ta"}, "top": {"eV_against_the_top_on_the_structures_mesh": 0.0, "parting_F1–Si2_Å": 2.33, "bonded": "F to 1 Ta; Si to 2 Si and 2 Ta"}, "after": {"eV_against_the_top_on_the_structures_mesh": -0.01, "parting_F1–Si2_Å": 2.67, "bonded": "F to 1 Ta; Si to 2 Si and 2 Ta"}}, "at_the_top": {"bonds_to_the_slab_Å": {"F1–Ta(s)": [2.03], "Si2–Si(s)": [2.54, 2.57], "Si2–Ta(s)": [2.72, 2.81]}, "bader_charge_e": -0.67, "bader_charges_e": {"F1": -0.74, "Si2": 0.07}, "work_function_eV": {"clean": 4.94, "with_it": 5.03}, "d_band_centre_of_the_bonded_atoms_when_clean_eV": 0.59, "largest_move_of_a_slab_atom_Å": 0.95, "wavenumbers_cm-1": "72i 144 165 182 199 425", "structure_Å": "F1 0.00 0.00 0.75; Si2 -0.85 2.17 0.64; Ta(s) 0.60 0.53 -1.11; Ta(s) -2.43 1.68 -1.52; Si(s) -1.56 4.20 -0.69; Si(s) 1.36 3.01 -0.35"}}, "notes_on_the_results": {"doubts": ["The top moves an atom of the slab by 0.95 Å, so it doesn't simply lie on the face as that was cut."]}, "run_times": ["a search for a fragment's poses with the learned potential PET-MAD (89 atoms): 128 s on 16 vCPUs (AMD EPYC).", "a search for a step's saddles with the learned potential PET-MAD (89 atoms): 319 s on 16 vCPUs (AMD EPYC).", "rev-vdW-DF2 search for a saddle and its ends in our DFT code, with the learned potential PET-MAD choosing the steps, 2 runs (89 atoms): 516 to 624 s each on 16 vCPUs (AMD EPYC).", "rev-vdW-DF2 relaxation of a slab in our DFT code (87 atoms): 36 s on 16 vCPUs (AMD EPYC).", "rev-vdW-DF2 single point on a slab in our DFT code, with a search for lower electronic states, 3 runs (87 to 89 atoms): 24 to 279 s each on 16 vCPUs (AMD EPYC).", "r²SCAN+rVV10 single point on a slab in our DFT code, with a search for lower electronic states, 2 runs (87 to 89 atoms): 109 to 190 s each on 16 vCPUs (AMD EPYC).", "optB88-vdW single point on a slab in our DFT code, with a search for lower electronic states, 2 runs (87 to 89 atoms): 45 to 59 s each on 16 vCPUs (AMD EPYC).", "RPBE single point on a slab in our DFT code, with a search for lower electronic states, 2 runs (87 to 89 atoms): 39 to 60 s each on 16 vCPUs (AMD EPYC, Intel Xeon).", "searches for saddles and their ends with a learned potential, and not DFT (89 atoms): 42 s on one shared H100.", "rev-vdW-DF2 force constants of an adsorbate by finite differences in our DFT code (89 atoms): 167 s on 16 vCPUs (AMD EPYC)."]}